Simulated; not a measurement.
{"formula": "V5Fe", "space_group": "Cmmm", "property": "magnetic ordering temperature, exchange couplings and magnons", "method": {"name": "r²SCAN linear response, with a classical Monte Carlo", "program": "The DFT code and UppASD 6.0.2"}, "notes": ["The spins are turned slightly, with all the electrons free to relax, and the energy is mapped on E = −Σ J e·e over pairs of unit vectors, so a positive J favours parallel spins.", "The Curie–Weiss temperature is much rougher than an ordering temperature, and can have the wrong sign where couplings compete.", "A coupling's neighbours are the number of such pairs that an atom of its first site has, on average.", "An element's sites are numbered as they come in the structure.", "The remaining notes are on the crystal's structure and ground state.", "r²SCAN puts the magnetic metals Cr, Fe and Co too low in energy beside many of their compounds, so one that has been made can seem unstable, most of all where that element is among its competing phases.", "r²SCAN can give a metal moments that are too large, or that the real one lacks, and can choose the wrong order."], "caution": "Some of these results are doubtful; see the notes after them.", "structure": {"cell": {"a": 4.159, "b": 8.862, "c": 4.116}, "sites": [["V", "2a", 0, 0, 0], ["V", "4i", 0, 0.3356, 0], ["V", "4j", 0, 0.1622, 0.5], ["Fe", "2c", 0.5, 0, 0.5]], "relaxed_in": "r²SCAN", "starting_structure": "a calculated one from the Open Quantum Materials Database"}, "values": {"curie_temperature_K": 119, "mean_field_temperature_K": 245, "curie_weiss_temperature_K": -633, "model_keeps_the_order": true, "magnon_bandwidth_meV": 225, "mean_spins_with_what_they_induce_μB": {"V1": 0.69, "V2": 0.39, "V3": 0.5, "Fe": 1.06}, "chief_couplings": [{"pair": "V1–V3", "distance_Å": 2.51, "neighbours": 4, "spins": "opposed", "J_meV": -8.7}, {"pair": "V2–Fe", "distance_Å": 2.52, "neighbours": 2, "spins": "opposed", "J_meV": -17.4}, {"pair": "V3–Fe", "distance_Å": 2.53, "neighbours": 2, "spins": "opposed", "J_meV": -21.5}, {"pair": "V1–V2", "distance_Å": 2.54, "neighbours": 4, "spins": "opposed", "J_meV": -4.3}, {"pair": "V2–V3", "distance_Å": 2.57, "neighbours": 2, "spins": "parallel", "J_meV": -4.2}, {"pair": "V2–V3", "distance_Å": 2.93, "neighbours": 4, "spins": "parallel", "J_meV": -2.6}, {"pair": "V2–V2", "distance_Å": 2.57, "neighbours": 2, "spins": "parallel", "J_meV": -3.9}, {"pair": "Fe–Fe", "distance_Å": 4.16, "neighbours": 2, "spins": "parallel", "J_meV": -13.1}]}, "ground_state": {"method": "r²SCAN", "program": "dft", "energy_above_hull_meV_per_atom": 9, "magnetic_order": "ferrimagnetic"}, "notes_on_the_results": {"notes": ["In this calculation it is a metal.", "All of one atom's couplings add up to: V1 +55.2, V2 +26.0, V3 +37.0, Fe +134 meV. In such a sum each counts as positive where it favours this order. The model fades them out between 12 and 24 Å, and each sum is of the faded ones, though the chief couplings are given whole. In the model, parallel spins lie 92 meV per spin above this order, with the structure held.", "In the model this order is stable against every small turn, so no spiral, canting or other order lies lower.", "Moments this small change their size as they turn, which the model leaves out, so the temperatures may be wrong by a factor of two or more. Couplings that oppose this order cancel 59% of those that favour it. The Monte Carlo's figure is sensitive to errors in that share.", "The magnons are from linear spin-wave theory without anisotropy, and long waves travel at 40 km/s in the fastest direction. The long waves' speed in the slowest direction couldn't be settled. The higher magnons would be broadened by the electrons' spin flips. The model holds these small moments at a fixed size, so its magnons may be far off.", "The response is on a k-mesh of 1,296 points, with a smearing of 0.1 eV.", "A metal's distant couplings converge slowly. In our test on 142 metals of up to 16 atoms, by the force theorem, a k-mesh 1.5 times as fine, with the couplings faded out by 36 Å, changed the mean-field temperature by a median 1%. It changed those stiffnesses and magnon speeds that we would give as values by a median 3%, and one in ten by over 14%, and it reversed the order's stability against small turns in 9 of the metals."]}, "run_times": {"this_property": ["r²SCAN single point (6 atoms, 200 k-points, spin-polarised, light settings): 8 s on 4 vCPUs (AMD EPYC).", "r²SCAN single point with exchange couplings (6 atoms, 1,296 k-points, spin-polarised): 8.0 min on 8 vCPUs (Intel Xeon).", "UppASD, classical Heisenberg Monte Carlo temperature scan with the model's ground state and spin waves (6 spins and 13,800 couplings per cell, supercells of some thousands of spins): 23 min on 4 vCPUs (AMD EPYC).", "Together these used 2.6 vCPU-hours."]}}